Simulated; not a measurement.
{"subject": "A step of wet etching: the Sn–O bond of Sn(CH₃)(OH)₂–OSn(OH)₂CH₃, attacked in water by Cl⁻, with 3 further water molecules", "context": "The cluster is a free molecule that stands for one site of a tin-oxo resist, with no lattice to hold it. A metal starts with at most four neighbours here, fewer than it has in many solids, and so may react far more easily than its film. Its levels include its uptake of water, which is taken to be fast, so they aren't like for like with a nonmetal's. It can take up only the case's own few waters, which it shares with any second metal, so it may still have too few. The etchant is met in chloride baths. Clusters and etchants are crossed systematically, so this needn't be a workable etch, and one step's rate isn't a film's etch rate.", "cluster_smiles": "[CH3][Sn]([OH])([OH])[O:2][Sn:1]([CH3])([OH])[OH]", "etchant_smiles": "[Cl-:3]", "numbered_atoms": "1 is the centre, 2 leaves it, and 3 or an atom like it attacks. Protons on N, O, S and halogens are free to move, so the names are of the starting forms.", "total_charge": -1, "method": {"search": "A learned potential (OrbMol-v2), with a correction for the solvent that we fitted to DFT, searched at random for the complexes, intermediates and saddles, with protons passing directly or by way of the other molecules. It kept only paths on which the named etchant breaks the named bond, though a water may bind the centre too, and which leave the cluster's other bonds whole. So an attack by another of the molecules, on another bond or on a capping group may be faster. It also left out structures with a further bridge to a metal, which can be much lower. Most of that search ran on a quicker network that we taught to copy the potential, which then refined the lowest. A second search tried more of the waters on each metal, and other ways of sharing them and their protons, at the minima and saddles of the likelier paths, and a third did so again at those that then seemed to decide the barrier. DFT converged those that seemed clearly lower, and ωB97M-V chose among them. B3LYP-D4 binds each of a metal's ligands about 10 kJ/mol more weakly than ωB97M-V. That, and its liking for H₃O⁺, were then allowed for in choosing those forms, the paths and the side wells. All structures are closed shells, so no path by way of radicals, or of the solid's own electrons and holes, was searched.", "structures_and_vibrations": "B3LYP-D4 in PySCF, in a C-PCM continuum of water with SMD's radii (but at least 2 Å for metals), then converged the lowest candidates, followed each saddle downhill to both its ends by relaxations in short steps, and gave the vibrations, by differences of its forces. Its basis is def2-SVP on H to F, and def2-TZVP on heavier atoms without the main groups' f functions, with diffuse functions on N, chalcogens and halogens. Every structure, vibration and energy here is from DFT or beyond. ", "energies": "Final energies are single points by PySCF, in the def2-TZVPD basis with density fitting, in SMD's continuum of water at 25 °C, with SMD18's radii for Br and I and at least 2 Å for each metal. Elements past Kr have def2's scalar-relativistic core potentials, and there is no other relativity, no spin–orbit coupling and no counterpoise correction. The second continuum is C-PCM, with 1.2 times the van der Waals radii (1.32 Å for H, and at least 2.4 Å for metals) and no surface tensions. The values in a vacuum are on the same structures. There most ions with two or more negative charges don't bind their last electrons, which only the basis holds in. CCSD(T) is a composite estimate of its basis limit in a vacuum, with ωB97M-V's solvation energy added: Hartree–Fock in quadruple zeta, MP2's correlation extrapolated from triple and quadruple zeta (both by PySCF), and Psi4's DLPNO-CCSD(T) less its local MP2 in triple zeta, with its normal cut-offs, but for a tight one on pairs and looser ones on triples. The bases are jun-cc-pV(n+d)Z for H, B to F and Al to Cl, cc-pwCVnZ for the d block, and aug-cc-pwCVnZ less its highest diffuse shell for the heavier p block, with core potentials from Cu on. The d block's outer cores and the heavier p block's d shells are correlated, and other cores are frozen. On 14 small reactions of ours, the local approximation was 0.014 eV (0.6% of their mean size) from canonical CCSD(T) on average, and at most 0.04 eV (3%), and bound every complex a little too weakly.", "charges_and_bond_orders": "Charges, Wiberg's bond orders (both in intrinsic atomic orbitals) and frontier levels are ωB97M-V's in SMD. Atoms are numbered by their lines in that point's own structure, and angles are in degrees.", "free_energies": "A free energy adds to each method's energy the zero-point and thermal terms of a rigid rotor and harmonic oscillator, with Grimme's free-rotor entropy for soft modes, at 1 mol/L. Each state is the lowest arrangement that was found for it, with no symmetry number or entropy of conformers, so values are for one bond. Changes of conformer and of hydrogen bonds, the moves of protons away from an intermediate's centre or within the reactants' and products' complexes, and a metal's uptake of water are all taken to be fast.", "barriers_and_rates": "The barrier is the largest rise in free energy along the path, from the separate reactants, their complex, or any intermediate that is reached before that rise's top. B3LYP-D4, with estimated thermal terms, judges which minima off the path are so reached. But where such a minimum seemed deep enough to raise the barrier, and its way in lay within about 30 kJ/mol of that top, ωB97M-V at 25 °C settles it for all methods. Every method's barrier is along the path that is lowest by ωB97M-V, which needn't be its own lowest. Rates are Eyring's, with no tunnelling or recrossing. The continuum is that of pure water at 25 °C at every temperature, which is a rough stand-in for a hot or concentrated bath, and its own entropy is counted in the energy. Bringing molecules together costs a gas's entropy here, so a barrier from the separate reactants probably grows too fast with temperature, by roughly 15 kJ/mol in 100 K, and these rates give no reliable activation energy."}, "known_errors": "These calculations missed their check against measurements, in every method. On 31 measured rates of molecules in water, ωB97M-V's barriers are 13 kJ/mol (17%) off on average, which is over a hundredfold in rate. It orders 49 of 53 clearly different pairs of molecules' rates rightly, but its differences are about as far off as the measured ones are large. Against 19 etch rates of Si, Ge and their compounds, each taken as one site's barrier, it's 27 kJ/mol (30%) off, and orders only 16 of 21 clear pairs rightly, so it doesn't predict selectivities. Its 22 activation energies are 30 kJ/mol (51%) too low on average. No molecule tested an oxidation, fluoride's attack on Si, or any bond of Si or Ge but Si–O, and nothing tested HfO₂, ZrO₂, a low-k film or any III–V compound but AlN. For metals, ωB97M-V's barriers are 15 kJ/mol (29%) too low on average for eight exchanges on dissolved Al and Ga. Against nine etch rates of metals' oxides they are 44 (54%) too low, and order only 8 of 14 clear pairs rightly. In our own tests, three new searches in place of the one, with an earlier and less thorough way of following them up, moved 102 barriers by 4 kJ/mol (6%) on average, 13 of them by over 10, and by at most 26. Converging and vibrating the structures again in a triple-zeta basis on every atom moved 21 smaller cases' barriers by 1.2 kJ/mol (1.4%) on average, and by at most 4. The forces leave out the grid's response. Adding it, on a finer grid, moved 34 structures' free energies by 0.3 kJ/mol on average (0.4% of a typical barrier), and by at most 3.", "separate_reactants": {"about": "The zero of every level is the cluster alone at 1 mol/L, and the etchant together with its waters at 1 mol/L, each in the continuum. Its metal has taken up no more water there, so the other levels include any that it then binds. The etchant's waters are arranged as in a further search, for forms with fewer hydrogen bonds, whose softer vibrations lower the free energy. ", "cluster": {"centre": "Sn6", "centre's_charge": 1.85, "centre's_neighbours": [{"atoms": "Sn6–O5", "group": "O(Sn), which leaves", "length_ang": 2.002, "bond_order": 0.67, "charge": -1.05, "hydrogen_bonds_accepted": 0}, {"atoms": "Sn6–C7", "group": "CH₃", "length_ang": 2.119, "bond_order": 0.88, "charge": -0.85, "angle_from_the_leaving_atom": 118}, {"atoms": "Sn6–O8", "group": "OH", "length_ang": 2.014, "bond_order": 0.66, "charge": -0.97, "hydrogen_bonds_accepted": 0, "angle_from_the_leaving_atom": 102}, {"atoms": "Sn6–O9", "group": "OH", "length_ang": 2.014, "bond_order": 0.66, "charge": -0.97, "hydrogen_bonds_accepted": 0, "angle_from_the_leaving_atom": 102}], "highest_filled_eV": -10.614, "lowest_empty_eV": 0.125}, "etchant_with_its_waters": {"molecules": "Cl⁻ + 3 H₂O", "highest_filled_eV": -9.739, "imaginary_modes_counted_as_real_per_cm": ["16i"]}}, "mechanism": "binding first: the metal takes a new group, beside its waters or in place of one, and the bond breaks afterwards", "lowest_path_found": [{"point": "the reactants' complex", "molecules": "Sn₂C₂H₁₄O₇ + Cl⁻ + H₂O", "free_energy_at_25_C_kJ_per_mol": {"ωB97M-V": 1.9, "PBE0-D3(BJ)": 8.6, "r²SCAN-D4": -5.7, "LC-ωPBE-D3(BJ)": 6.9, "ωB97M-V in C-PCM": -10.9}, "energy_without_thermal_terms_by_ωB97M-V_kJ_per_mol": -83.3, "centre": "Sn6", "centre's_charge": 1.82, "centre's_neighbours": [{"atoms": "Sn6–O5", "group": "O(Sn), which leaves", "length_ang": 2.0, "bond_order": 0.65, "charge": -1.01, "hydrogen_bonds_accepted": 1}, {"atoms": "Sn6–C7", "group": "CH₃", "length_ang": 2.124, "bond_order": 0.85, "charge": -0.86, "angle_from_the_leaving_atom": 122}, {"atoms": "Sn6–O8", "group": "OH", "length_ang": 2.037, "bond_order": 0.59, "charge": -0.91, "hydrogen_bonds_accepted": 1, "angle_from_the_leaving_atom": 107}, {"atoms": "Sn6–O9", "group": "OH₂", "length_ang": 2.531, "bond_order": 0.18, "charge": -0.76, "hydrogen_bonds_accepted": 0, "angle_from_the_leaving_atom": 84}, {"atoms": "Sn6–O12", "group": "OH", "length_ang": 2.033, "bond_order": 0.62, "charge": -0.98, "hydrogen_bonds_accepted": 0, "angle_from_the_leaving_atom": 98}]}, {"point": "saddle 1", "what": "Between the two ends of its descents, Sn6–Cl10 forms.", "unstable_mode_per_cm": "41i", "that_mode_mostly_changes": ["Sn6–Cl10"], "free_energy_at_25_C_kJ_per_mol": {"ωB97M-V": 9.0, "PBE0-D3(BJ)": 17.5, "r²SCAN-D4": 1.8, "LC-ωPBE-D3(BJ)": 15.4, "ωB97M-V in C-PCM": -9.0}, "energy_without_thermal_terms_by_ωB97M-V_kJ_per_mol": -73.9, "centre": "Sn6", "centre's_charge": 1.8, "centre's_neighbours": [{"atoms": "Sn6–O5", "group": "OH(Sn), which leaves", "length_ang": 2.053, "bond_order": 0.54, "charge": -0.86, "hydrogen_bonds_accepted": 0}, {"atoms": "Sn6–C7", "group": "CH₃", "length_ang": 2.127, "bond_order": 0.85, "charge": -0.84, "angle_from_the_leaving_atom": 143}, {"atoms": "Sn6–O8", "group": "OH₂", "length_ang": 2.365, "bond_order": 0.25, "charge": -0.75, "hydrogen_bonds_accepted": 0, "angle_from_the_leaving_atom": 82}, {"atoms": "Sn6–O9", "group": "OH", "length_ang": 2.064, "bond_order": 0.56, "charge": -0.93, "hydrogen_bonds_accepted": 1, "angle_from_the_leaving_atom": 92}, {"atoms": "Sn6–Cl10", "group": "Cl", "length_ang": 3.308, "bond_order": 0.13, "charge": -0.77, "hydrogen_bonds_accepted": 2, "angle_from_the_leaving_atom": 64}, {"atoms": "Sn6–O11", "group": "OH", "length_ang": 2.028, "bond_order": 0.6, "charge": -0.91, "hydrogen_bonds_accepted": 1, "angle_from_the_leaving_atom": 95}]}, {"point": "intermediate 1", "what": "an intermediate with the bond whole, and a new group other than water on the metal", "molecules": "Sn₂C₂H₁₂O₆Cl⁻ + 2 H₂O", "free_energy_at_25_C_kJ_per_mol": {"ωB97M-V": -15.9, "PBE0-D3(BJ)": -10.4, "r²SCAN-D4": -26.9, "LC-ωPBE-D3(BJ)": -10.4, "ωB97M-V in C-PCM": -33.7}, "energy_without_thermal_terms_by_ωB97M-V_kJ_per_mol": -105.0, "centre": "Sn6", "centre's_charge": 1.73, "centre's_neighbours": [{"atoms": "Sn6–O5", "group": "OH(Sn), which leaves", "length_ang": 2.172, "bond_order": 0.39, "charge": -0.89, "hydrogen_bonds_accepted": 0}, {"atoms": "Sn6–C7", "group": "CH₃", "length_ang": 2.134, "bond_order": 0.83, "charge": -0.86, "angle_from_the_leaving_atom": 96}, {"atoms": "Sn6–O8", "group": "OH", "length_ang": 2.015, "bond_order": 0.64, "charge": -0.93, "hydrogen_bonds_accepted": 1, "angle_from_the_leaving_atom": 87}, {"atoms": "Sn6–O9", "group": "OH", "length_ang": 2.035, "bond_order": 0.6, "charge": -0.92, "hydrogen_bonds_accepted": 1, "angle_from_the_leaving_atom": 83}, {"atoms": "Sn6–Cl10", "group": "Cl", "length_ang": 2.543, "bond_order": 0.55, "charge": -0.6, "hydrogen_bonds_accepted": 0, "angle_from_the_leaving_atom": 168}]}, {"point": "saddle 2", "what": "Between the two ends of its descents, Sn6–O5 breaks.", "unstable_mode_per_cm": "76i", "that_mode_mostly_changes": ["O5–Sn6"], "free_energy_at_25_C_kJ_per_mol": {"ωB97M-V": 9.9, "PBE0-D3(BJ)": 18.0, "r²SCAN-D4": 1.2, "LC-ωPBE-D3(BJ)": 15.6, "ωB97M-V in C-PCM": -2.3}, "energy_without_thermal_terms_by_ωB97M-V_kJ_per_mol": -70.8, "centre": "Sn6", "centre's_charge": 1.73, "centre's_neighbours": [{"atoms": "Sn6–O5", "group": "OH(Sn), which leaves", "length_ang": 2.933, "bond_order": 0.07, "charge": -0.92, "hydrogen_bonds_accepted": 0}, {"atoms": "Sn6–C7", "group": "CH₃", "length_ang": 2.14, "bond_order": 0.81, "charge": -0.85, "angle_from_the_leaving_atom": 77}, {"atoms": "Sn6–O8", "group": "OH", "length_ang": 2.039, "bond_order": 0.6, "charge": -0.97, "hydrogen_bonds_accepted": 0, "angle_from_the_leaving_atom": 170}, {"atoms": "Sn6–O9", "group": "OH", "length_ang": 2.093, "bond_order": 0.49, "charge": -0.92, "hydrogen_bonds_accepted": 1, "angle_from_the_leaving_atom": 87}, {"atoms": "Sn6–Cl10", "group": "Cl", "length_ang": 2.636, "bond_order": 0.46, "charge": -0.65, "hydrogen_bonds_accepted": 0, "angle_from_the_leaving_atom": 92}, {"atoms": "Sn6–O13", "group": "OH", "length_ang": 2.045, "bond_order": 0.57, "charge": -0.89, "hydrogen_bonds_accepted": 2, "angle_from_the_leaving_atom": 68}]}, {"point": "the products' complex", "molecules": "SnCH₈O₄ + SnCH₆O₃Cl⁻ + H₂O", "free_energy_at_25_C_kJ_per_mol": {"ωB97M-V": -1.6, "PBE0-D3(BJ)": 1.8, "r²SCAN-D4": -12.2, "LC-ωPBE-D3(BJ)": 2.1, "ωB97M-V in C-PCM": -13.5}, "energy_without_thermal_terms_by_ωB97M-V_kJ_per_mol": -81.5, "centre": "Sn6", "centre's_charge": 1.76, "centre's_neighbours": [{"atoms": "Sn6–O5", "group": "OH(Sn), which leaves", "length_ang": 3.921, "bond_order": 0, "charge": -0.92, "hydrogen_bonds_accepted": 1}, {"atoms": "Sn6–C7", "group": "CH₃", "length_ang": 2.134, "bond_order": 0.83, "charge": -0.86}, {"atoms": "Sn6–O8", "group": "OH", "length_ang": 2.028, "bond_order": 0.61, "charge": -0.91, "hydrogen_bonds_accepted": 1}, {"atoms": "Sn6–O9", "group": "OH", "length_ang": 2.029, "bond_order": 0.6, "charge": -0.9, "hydrogen_bonds_accepted": 1}, {"atoms": "Sn6–Cl10", "group": "Cl", "length_ang": 2.65, "bond_order": 0.44, "charge": -0.62, "hydrogen_bonds_accepted": 1}, {"atoms": "Sn6–O13", "group": "OH", "length_ang": 2.081, "bond_order": 0.5, "charge": -0.92, "hydrogen_bonds_accepted": 1}]}], "barrier": {"at_25_C_kJ_per_mol": {"ωB97M-V": 25.9, "PBE0-D3(BJ)": 28.4, "r²SCAN-D4": 28.0, "LC-ωPBE-D3(BJ)": 26.0, "ωB97M-V in C-PCM": 31.4}, "range_over_the_methods_kJ_per_mol": 5.5, "that_range_as_percent_of_ωB97M-V's_barrier": 21, "by_ωB97M-V_it_runs": "from intermediate 1 to saddle 2", "its_parts_by_ωB97M-V_kJ_per_mol": {"energy_in_a_vacuum": 36.7, "the_continuum": -2.6, "zero_point_energy": -6.9, "thermal_enthalpy": 1.1, "minus_T_times_entropy": -2.4}, "the_same_rise_by_the_structures'_B3LYP-D4_kJ_per_mol": 33.8}, "rates": [{"celsius": 25, "barrier_by_ωB97M-V_kJ_per_mol": 25.9, "log10_of_the_rate_per_second_with_1_mol_per_L_of_etchant": {"ωB97M-V": 8.3, "PBE0-D3(BJ)": 7.8, "r²SCAN-D4": 7.9, "LC-ωPBE-D3(BJ)": 8.2, "ωB97M-V in C-PCM": 7.3}}, {"celsius": 80, "barrier_by_ωB97M-V_kJ_per_mol": 25.4, "log10_of_the_rate_per_second_with_1_mol_per_L_of_etchant": {"ωB97M-V": 9.1, "PBE0-D3(BJ)": 8.3, "r²SCAN-D4": 8.8, "LC-ωPBE-D3(BJ)": 8.6, "ωB97M-V in C-PCM": 8.3}}], "other_minima": [{"point": "intermediate 2", "what": "an intermediate with the bond whole, and a new group other than water on the metal", "molecules": "Sn₂C₂H₁₂O₆Cl⁻ + 2 H₂O", "free_energy_at_25_C_kJ_per_mol": {"ωB97M-V": -3.2, "PBE0-D3(BJ)": 2.5, "r²SCAN-D4": -12.2, "LC-ωPBE-D3(BJ)": 1.7, "ωB97M-V in C-PCM": -22.7}, "energy_without_thermal_terms_by_ωB97M-V_kJ_per_mol": -85.1, "centre": "Sn6", "centre's_charge": 1.74, "centre's_neighbours": [{"atoms": "Sn6–O5", "group": "O(Sn), which leaves", "length_ang": 2.056, "bond_order": 0.54, "charge": -1.04, "hydrogen_bonds_accepted": 1}, {"atoms": "Sn6–C7", "group": "CH₃", "length_ang": 2.135, "bond_order": 0.82, "charge": -0.86, "angle_from_the_leaving_atom": 99}, {"atoms": "Sn6–O8", "group": "OH", "length_ang": 2.042, "bond_order": 0.58, "charge": -0.9, "hydrogen_bonds_accepted": 1, "angle_from_the_leaving_atom": 89}, {"atoms": "Sn6–O9", "group": "OH", "length_ang": 2.035, "bond_order": 0.59, "charge": -0.9, "hydrogen_bonds_accepted": 1, "angle_from_the_leaving_atom": 89}, {"atoms": "Sn6–Cl10", "group": "Cl", "length_ang": 2.641, "bond_order": 0.45, "charge": -0.65, "hydrogen_bonds_accepted": 0, "angle_from_the_leaving_atom": 168}]}], "ways_into_side_wells": [{"from": "the reactants' complex", "to": "intermediate 2", "point": "saddle 3", "what": "Between the two ends of its descents, Sn6–Cl10 forms.", "unstable_mode_per_cm": "32i", "that_mode_mostly_changes": ["Sn6–Cl10"], "free_energy_at_25_C_kJ_per_mol": {"ωB97M-V": 13.7, "PBE0-D3(BJ)": 20.9, "r²SCAN-D4": 10.5, "LC-ωPBE-D3(BJ)": 17.4, "ωB97M-V in C-PCM": 6.9}, "energy_without_thermal_terms_by_ωB97M-V_kJ_per_mol": -61.5, "centre": "Sn6", "centre's_charge": 1.8, "centre's_neighbours": [{"atoms": "Sn6–O5", "group": "O(Sn), which leaves", "length_ang": 2.005, "bond_order": 0.62, "charge": -0.99, "hydrogen_bonds_accepted": 2}, {"atoms": "Sn6–C7", "group": "CH₃", "length_ang": 2.122, "bond_order": 0.85, "charge": -0.86, "angle_from_the_leaving_atom": 116}, {"atoms": "Sn6–O8", "group": "OH", "length_ang": 2.012, "bond_order": 0.65, "charge": -0.95, "hydrogen_bonds_accepted": 0, "angle_from_the_leaving_atom": 110}, {"atoms": "Sn6–O9", "group": "OH", "length_ang": 2.019, "bond_order": 0.65, "charge": -0.97, "hydrogen_bonds_accepted": 0, "angle_from_the_leaving_atom": 97}, {"atoms": "Sn6–Cl10", "group": "Cl", "length_ang": 3.308, "bond_order": 0.12, "charge": -0.75, "hydrogen_bonds_accepted": 3, "angle_from_the_leaving_atom": 78}]}, {"from": "intermediate 1", "to": "intermediate 2", "point": "saddle 4", "what": "Between the two ends of its descents, H24 moves from O5 to O11 and H25 moves from O11 to O4.", "unstable_mode_per_cm": "227i", "that_mode_mostly_changes": ["O11–H24", "O5–H24"], "free_energy_at_25_C_kJ_per_mol": {"ωB97M-V": 29.7, "PBE0-D3(BJ)": 26.0, "r²SCAN-D4": 10.1, "LC-ωPBE-D3(BJ)": 29.7, "ωB97M-V in C-PCM": 12.3}, "energy_without_thermal_terms_by_ωB97M-V_kJ_per_mol": -41.7, "centre": "Sn6", "centre's_charge": 1.74, "centre's_neighbours": [{"atoms": "Sn6–O5", "group": "OH(Sn), which leaves", "length_ang": 2.154, "bond_order": 0.4, "charge": -0.92, "hydrogen_bonds_accepted": 0}, {"atoms": "Sn6–C7", "group": "CH₃", "length_ang": 2.135, "bond_order": 0.82, "charge": -0.86, "angle_from_the_leaving_atom": 93}, {"atoms": "Sn6–O8", "group": "OH", "length_ang": 2.035, "bond_order": 0.59, "charge": -0.91, "hydrogen_bonds_accepted": 1, "angle_from_the_leaving_atom": 85}, {"atoms": "Sn6–O9", "group": "OH", "length_ang": 2.003, "bond_order": 0.68, "charge": -0.96, "hydrogen_bonds_accepted": 0, "angle_from_the_leaving_atom": 91}, {"atoms": "Sn6–Cl10", "group": "Cl", "length_ang": 2.586, "bond_order": 0.5, "charge": -0.63, "hydrogen_bonds_accepted": 0, "angle_from_the_leaving_atom": 171}], "other_changing_bonds": [{"atoms": "O4–H25", "length_ang": 1.039, "bond_order": 0.64}, {"atoms": "O5–H24", "length_ang": 1.106, "bond_order": 0.54}, {"atoms": "O11–H24", "length_ang": 1.353, "bond_order": 0.31}, {"atoms": "O11–H25", "length_ang": 1.509, "bond_order": 0.21}], "other_imaginary_modes_counted_as_real_per_cm": ["6i"]}], "net_reaction": {"about": "That bond's reaction with the neutral reagent, between separate molecules in the continuum with no explicit water, each at 1 mol/L but for water, which is pure. Against eight measured equilibria, ωB97M-V's net reactions are 28 kJ/mol (109%) too favourable for the four in which HF replaces a borate's OH, and 6 (47%) off on average for the rest.", "smiles": "Cl + [CH3][Sn]([OH])([OH])[O][Sn]([CH3])([OH])[OH] >> [CH3][Sn]([OH])([OH])[Cl] + [CH3][Sn]([OH])([OH])[OH]", "free_energy_at_25_C_kJ_per_mol": {"ωB97M-V": -75.0, "PBE0-D3(BJ)": -80.1, "r²SCAN-D4": -73.5, "LC-ωPBE-D3(BJ)": -75.0, "CCSD(T)": -68.9, "ωB97M-V in C-PCM": -67.1}, "energy_without_thermal_terms_by_ωB97M-V_kJ_per_mol": -53.9}, "other_saddles_or_held_points": {"about": "These are the structures' own B3LYP-D4 energies, with no thermal terms, above the reactants' complex. None is on the paths above.", "list": [{"between": ["the reactants' complex", "the products' complex"], "is_a_saddle": true, "energy_kJ_per_mol": 35.5, "changing_bonds_ang": ["O–Sn 3.37", "Sn–Cl 2.82"]}]}, "starts_in_the_search": 11604, "series": ["Sn(OH)–OSn(OH)₂CH₃, with OH or CH₃ on the centre, in which what changes is the number of CH₃ groups on the centre", "Sn(CH₃)(OH)₂–OSn(OH)₂CH₃ with each etchant"], "structures_ang": {"the separate cluster": ["C 0.478 3.279 -1.339", "Sn 0.606 1.478 -0.224", "O 2.333 0.437 -0.178", "O 0.247 1.536 1.766", "O -0.559 -0.029 -0.794", "Sn -0.592 -1.748 0.231", "C -1.932 -3.265 -0.394", "O 1.352 -2.274 0.199", "O -0.909 -1.100 2.112", "H 0.717 3.039 -2.384", "H 1.204 3.986 -0.918", "H -0.548 3.657 -1.242", "H 3.039 0.895 0.306", "H -0.329 2.275 2.018", "H -1.854 -4.095 0.322", "H -2.945 -2.843 -0.394", "H -1.639 -3.589 -1.401", "H 1.882 -1.450 0.131", "H -0.551 -0.188 2.183"], "the reactants' complex": ["C -2.370 -0.111 2.609", "Sn -1.697 0.080 0.603", "O -3.114 -1.042 -0.368", "O -2.005 1.666 -0.636", "O -0.127 -0.891 -0.175", "Sn 1.447 -0.133 -1.149", "C 2.134 -0.963 -2.979", "O 1.556 1.837 -0.642", "O -0.322 0.933 -2.611", "Cl 1.958 -0.010 3.264", "O 0.550 -2.548 1.907", "O 2.888 -0.660 0.185", "O -0.046 1.601 1.518", "H -3.162 -0.870 2.638", "H -1.513 -0.411 3.226", "H -2.752 0.866 2.934", "H -2.923 -1.114 -1.316", "H 0.559 1.858 0.771", "H 3.009 -1.591 -2.764", "H 1.320 -1.561 -3.410", "H 2.401 -0.137 -3.651", "H -1.634 2.486 -0.272", "H -0.762 0.279 -3.176", "H 0.323 -2.040 1.090", "H 0.996 -1.867 2.454", "H 2.635 -0.436 1.105", "H -1.025 1.268 -1.990", "H 1.131 2.397 -1.311", "H 0.546 1.112 2.147"], "saddle 1": ["C 3.186 -0.656 -1.472", "Sn 2.091 -1.345 0.220", "O 1.930 -0.183 1.896", "O 3.547 -2.565 1.037", "O 0.379 0.003 -0.469", "Sn -1.563 0.236 0.153", "C -3.010 1.695 0.700", "O -0.515 0.606 2.240", "O -2.284 -0.247 -1.720", "Cl -0.001 2.978 -0.840", "O -1.768 -1.661 0.841", "O -2.020 2.080 -3.158", "O 0.717 -2.808 0.273", "H 3.168 0.442 -1.468", "H 4.216 -1.029 -1.402", "H 2.697 -1.036 -2.379", "H 2.427 -0.567 2.636", "H -0.188 -2.451 0.432", "H -3.384 2.155 -0.223", "H -3.815 1.164 1.227", "H -2.538 2.439 1.352", "H 3.194 -3.108 1.759", "H -1.742 -0.930 -2.144", "H -1.778 -1.684 1.811", "H 0.456 0.321 2.190", "H -2.179 1.202 -2.729", "H -1.382 2.496 -2.540", "H 0.671 0.910 -0.716", "H -0.512 1.543 2.493"], "intermediate 1": ["C 2.481 1.576 1.885", "Sn 1.082 1.232 0.311", "O 1.470 -0.011 -1.243", "O -0.859 1.843 0.397", "O 0.152 -0.499 1.344", "Sn -1.169 -1.991 0.480", "C -1.712 -2.896 2.335", "O -2.149 -0.457 -0.384", "O 0.503 -2.533 -0.546", "Cl -2.516 -3.565 -0.995", "O -0.538 2.914 -2.830", "O -0.832 0.087 -2.790", "O 1.433 2.878 -0.932", "H 2.063 2.346 2.549", "H 3.420 1.931 1.440", "H 2.642 0.641 2.439", "H 1.268 -0.945 -1.003", "H -1.018 2.552 -0.247", "H -1.430 -3.956 2.291", "H -2.799 -2.795 2.453", "H -1.182 -2.380 3.147", "H -1.793 0.404 -0.047", "H 0.282 -3.151 -1.261", "H 0.772 -0.901 1.973", "H -0.743 1.955 -2.879", "H -1.425 -0.137 -2.035", "H 0.058 0.055 -2.361", "H 0.212 2.952 -2.183", "H 2.327 2.852 -1.306"], "saddle 2": ["C -0.647 -2.794 -0.849", "Sn 1.117 -1.604 -0.783", "O 1.168 2.377 -2.213", "O -0.049 -0.060 -2.109", "O 1.392 -0.050 0.484", "Sn -1.059 1.285 1.385", "C -1.130 -0.602 2.392", "O -2.676 2.463 1.782", "O -1.893 0.760 -0.462", "Cl 0.194 2.420 3.407", "O 2.491 -1.515 -2.262", "O 2.294 -2.847 0.357", "O 0.132 2.516 0.270", "H -1.503 -2.156 -0.597", "H -0.755 -3.188 -1.869", "H -0.547 -3.614 -0.127", "H 2.131 2.345 -2.113", "H 0.472 0.767 -2.274", "H -1.896 -0.524 3.175", "H -1.398 -1.371 1.656", "H -0.146 -0.805 2.830", "H -2.542 2.937 2.617", "H -2.520 0.028 -0.353", "H 3.153 -2.447 0.561", "H 1.381 0.806 0.024", "H 0.817 2.509 -1.292", "H 2.182 -0.960 -2.995", "H 0.654 3.066 0.875", "H -0.814 0.256 -1.520"], "the products' complex": ["C 0.674 -3.219 -2.753", "Sn 0.623 -2.125 -0.929", "O -0.982 -2.155 0.274", "O -0.712 -0.553 -2.168", "O 1.800 -0.536 -0.540", "Sn -0.878 1.942 0.895", "C -2.022 3.651 1.463", "O 0.686 1.997 -0.396", "O -1.125 0.134 1.783", "Cl 0.927 2.405 2.779", "O 2.507 -0.400 2.098", "O 1.808 -3.379 0.202", "O -1.944 1.227 -0.743", "H -0.351 -3.527 -3.002", "H 1.070 -2.563 -3.540", "H 1.320 -4.097 -2.620", "H -1.029 -1.325 0.810", "H -0.190 -0.052 -2.814", "H -1.410 4.544 1.280", "H -2.938 3.673 0.857", "H -2.259 3.562 2.532", "H 1.447 2.421 0.030", "H -0.596 0.070 2.594", "H 2.266 -0.481 1.140", "H 1.333 0.332 -0.605", "H 1.930 -3.035 1.100", "H 2.072 0.428 2.377", "H -2.831 0.922 -0.497", "H -1.197 0.142 -1.606"], "intermediate 2": ["C -2.119 0.256 -2.039", "Sn -1.083 -1.188 -0.866", "O 0.617 -1.182 -2.672", "O -2.489 -1.472 0.621", "O 0.502 -0.774 0.258", "Sn 1.511 1.016 0.324", "C 2.947 0.556 1.835", "O 1.984 0.801 -1.651", "O -0.272 1.952 0.620", "Cl 2.446 3.468 0.031", "O -0.036 -1.157 2.906", "O -2.158 0.748 2.227", "O -1.041 -3.162 -1.287", "H -2.472 -0.232 -2.957", "H -1.422 1.067 -2.282", "H -2.966 0.632 -1.451", "H -2.379 -0.034 1.663", "H 1.180 -0.388 -2.432", "H 2.706 1.152 2.726", "H 3.940 0.827 1.452", "H 2.888 -0.517 2.057", "H 2.293 1.634 -2.040", "H -0.145 2.913 0.645", "H 0.198 -1.115 1.943", "H -2.242 -2.195 1.219", "H 0.232 -0.986 -3.541", "H -1.494 1.238 1.685", "H -0.773 -0.517 2.958", "H -0.356 -3.340 -1.950"], "saddle 3": ["C -1.338 -2.802 -1.483", "Sn -1.086 -0.705 -1.250", "O -2.783 0.114 -0.418", "O -1.162 0.594 -2.786", "O -0.032 -0.104 0.348", "Sn 0.211 1.816 0.873", "C 1.462 2.153 2.554", "O 0.390 2.953 -0.777", "O -1.732 2.222 1.244", "Cl 3.019 1.174 -0.754", "O 1.184 -0.950 -2.159", "O 2.246 -1.439 1.019", "O -1.134 -1.401 2.514", "H -1.032 -3.078 -2.501", "H -2.394 -3.045 -1.311", "H -0.699 -3.297 -0.740", "H -2.255 1.590 0.700", "H -0.741 -0.932 1.739", "H 0.826 2.471 3.391", "H 1.970 1.207 2.783", "H 2.188 2.933 2.292", "H 1.260 2.733 -1.161", "H -0.404 0.467 -3.378", "H 1.775 -0.266 -1.752", "H 1.572 -1.800 -1.893", "H 1.360 -1.055 0.805", "H 2.836 -0.795 0.586", "H -2.023 -1.025 2.592", "H -3.480 0.264 -1.076"], "saddle 4": ["C -3.463 0.673 -0.739", "Sn -1.533 -0.053 -1.256", "O -0.840 1.518 -2.400", "O -2.012 -2.067 -0.081", "O -0.028 0.069 0.098", "Sn 1.618 1.423 0.402", "C 1.612 1.160 2.520", "O 2.615 0.210 -0.893", "O 0.650 2.891 -0.558", "Cl 3.750 2.886 0.454", "O 0.072 -2.043 1.343", "O 2.555 -2.334 0.267", "O -1.024 -1.369 -2.690", "H -4.214 0.052 -1.245", "H -3.535 1.717 -1.071", "H -3.575 0.599 0.351", "H 2.638 -1.460 -0.177", "H -2.825 -2.004 0.444", "H 0.678 0.664 2.812", "H 1.698 2.150 2.988", "H 2.481 0.541 2.779", "H 3.518 0.544 -1.014", "H 0.069 2.483 -1.250", "H 0.054 -0.842 0.720", "H -1.233 -2.182 0.597", "H -0.143 1.234 -3.013", "H 1.671 -2.283 0.715", "H -0.035 -1.902 2.294", "H -1.222 -2.272 -2.398"]}, "run_times": ["search by a learned potential (OrbMol-v2) plus a model of solvation (29 atoms): 922 s on 32 vCPUs (AMD EPYC).", "convergence of saddles, with the descents to their ends, by B3LYP-D4 in C-PCM water, in PySCF, 9 runs (29 atoms): 322 to 1,036 s each on 16 vCPUs (AMD EPYC, Intel Xeon).", "relaxation of the lowest candidates by B3LYP-D4 in C-PCM water, in PySCF, 7 runs (29 atoms): 151 to 791 s each on 16 vCPUs (AMD EPYC).", "search by a learned potential (OrbMol-v2) plus a model of solvation, 6 runs (10 to 29 atoms): 76 to 997 s each on 16 vCPUs (AMD EPYC, Intel Xeon).", "vibrations by B3LYP-D4 in C-PCM water, in PySCF, 15 runs (29 atoms): 668 to 2,019 s each on 32 vCPUs (AMD EPYC, Intel Xeon).", "def2-TZVPD single points in PySCF, in four functionals in SMD water, and in ωB97M-V also in C-PCM and a vacuum, 16 runs (29 atoms): 685 to 1,264 s each on 8 vCPUs (AMD EPYC, Intel Xeon).", "relaxation of the lowest candidates by B3LYP-D4 in C-PCM water, in PySCF (19 atoms): 281 s on 8 vCPUs (AMD EPYC).", "vibrations by B3LYP-D4 in C-PCM water, in PySCF (19 atoms): 412 s on 16 vCPUs (Intel Xeon).", "relaxation of the lowest candidates by B3LYP-D4 in C-PCM water, in PySCF, 4 runs (2 to 11 atoms): 16 to 129 s each on 4 vCPUs (AMD EPYC).", "vibrations by B3LYP-D4 in C-PCM water, in PySCF, 4 runs (2 to 11 atoms): 7 to 174 s each on 4 vCPUs (AMD EPYC, Intel Xeon).", "search by a learned potential (OrbMol-v2) plus a model of solvation, 2 runs (2 to 10 atoms): 9 to 287 s each on 4 vCPUs (AMD EPYC).", "def2-TZVPD single points in PySCF, in four functionals in SMD water, and in ωB97M-V also in C-PCM and a vacuum, 5 runs (2 to 19 atoms): 9 to 623 s each on 4 vCPUs (AMD EPYC, Intel Xeon)."]}